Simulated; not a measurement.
{"series": "The size of S on a site of Ta in metals", "what_changes": "the host", "about": "These values are gathered from the members' own records, and the series may have further members that aren't given here. A pair of members is compared in the methods that have both. The methods disagree on it if two put it in opposite orders, each by more than any stated margin, and it's otherwise too close to tell if one is within that margin. Signs are counted likewise. A percentage is null where the mean size is within the margin. Agreement between methods doesn't show that they're right.", "quantities": [{"quantity": "the relaxation volume, in Å³", "methods_and_checks": ["Plane-wave PAW DFT, from supercells' stresses, with each method on its own lattice. On about 4×4×4 k-points the main method (PBEsol, or RPBE in Fe, Co and Ni) missed 63 measured volumes of solutes and vacancies in elemental metals by just over 25% of their mean size on average, with every clear sign right, which narrowly fails a mark that was set beforehand. It was worst in iron and for both vacancies that were checked, whose contractions came out about twice the measured ones. No compound was checked. The series' departures from straight lines depend on the k-mesh, and are unsure."], "members": [{"member": "WC-type TaN", "PBEsol": 1.4, "r²SCAN": 2.3, "RPBE": 2.4}, {"member": "rock-salt TaC", "PBEsol": -1.0, "r²SCAN": 0.4, "RPBE": 0.0}], "agreement": {"margin": 0.7, "all methods": {"on_each_member's_sign": {"agree": 1, "disagree": 0, "too_close_to_tell": 1}, "on_each_pair's_order": {"agree": 1, "disagree": 0}}, "r²SCAN against PBEsol": {"on_each_member's_sign": {"agree": 1, "disagree": 0, "too_close_to_tell": 1}, "on_each_pair's_order": {"agree": 1, "disagree": 0}, "mean_difference": 1.15, "mean_absolute_difference_as_percent_of_the_mean_size": 95.8, "mean_absolute_difference_in_changes_between_members_as_percent_of_their_mean_size": 20.8}, "RPBE against PBEsol": {"on_each_member's_sign": {"agree": 1, "disagree": 0, "too_close_to_tell": 1}, "on_each_pair's_order": {"agree": 1, "disagree": 0}, "mean_difference": 1.0, "mean_absolute_difference_as_percent_of_the_mean_size": 83.3, "mean_absolute_difference_in_changes_between_members_as_percent_of_their_mean_size": 0.0}}}]}